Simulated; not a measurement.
{"formula": "Cs3VBr7", "space_group": "P4/mbm", "property": "magnetic ground state among collinear orders", "method": {"name": "r²SCAN+U+rVV10 (U = 1 eV on V)", "program": "dft", "known_error": "On oxides and halides with a U in our tests, it told rightly whether a magnet has a net moment or is an antiferromagnet in 158 of 184, missed measured ordered moments by 0.3 μB on average, and gave an order to 10 of 11 that really have none. Its competing phases and elements may have used any of our builds. Put on one zero, their energies agreed within 0.13 meV per atom in nine of ten, but about one magnetic run in fifty ended in another state."}, "notes": ["The moments are spins alone, and a site's is that within a sphere whose radius is about 0.4 of its atom's shortest bond.", "A label such as Br3 counts that element's sites, in the structure's order.", "In our tests on five chlorides and bromides, the gap in r²SCAN with a U was up to 1.5 eV too narrow.", "A U can give moments to a compound with one d electron that really has none, as it does the metal SrVO₃, and VO₂, whose ions really pair."], "caution": "Some of these results are doubtful; see the notes after them.", "structure": {"cell": {"a": 10.388, "c": 7.403}, "sites": [["Cs", "2a", 0, 0, 0], ["Cs", "4h", 0.1766, 0.6766, 0.5], ["V", "2d", 0, 0.5, 0], ["Br", "2b", 0, 0, 0.5], ["Br", "4g", 0.1694, 0.6694, 0], ["Br", "8k", 0.381, 0.881, 0.2363]], "relaxed_in": "r²SCAN+U+rVV10 (U = 1 eV on V)", "starting_structure": "a calculated one from the Alexandria database"}, "values": {"magnetic_order": "ferromagnetic", "kind_of_order_is_decided_in_this_method": false, "net_moment_μB_per_formula_unit": 1.0, "magnetisation_T": 0.029, "site_moments_μB": {"V": 1.08, "Br3": -0.03}, "list_of_orders": [{"order": "spins opposed in all of the V–V pairs at 7.35 Å and all at 7.40 Å", "energy_meV_per_magnetic_atom": -0.4}, {"order": "spins opposed in half of the V–V pairs at 7.35 Å and all at 7.40 Å", "energy_meV_per_magnetic_atom": -0.4}, {"order": "spins opposed in all of the V–V pairs at 7.35 Å and none at 7.40 Å", "energy_meV_per_magnetic_atom": -0.2}, {"order": "spins opposed in half of the V–V pairs at 7.35 Å and none at 7.40 Å", "energy_meV_per_magnetic_atom": -0.1}, {"order": "parallel spins", "energy_meV_per_magnetic_atom": 0}]}, "ground_state": {"method": "r²SCAN+U+rVV10", "program": "dft", "energy_above_hull_meV_per_atom": 48}, "notes_on_the_results": {"notes": ["By their coarse meshes of k-points, the list's energies can be several meV off.", "The magnetic order is undecided, since the lowest states are too close to rank with confidence. One of them has opposed spins and no net moment, and the values are for another. The spins lie 7.3 Å or more apart and hardly couple, so they would be paramagnetic at all but the lowest temperatures.", "No state is clearly lower than this one, of those found from seven collinear starts. The list's distances and energies, per V, are from rougher runs with fewer k-points, on the structure relaxed from parallel spins. With the full k-points, and relaxed only where that promised a gain, the best other state lies 0.3 meV per V lower. That is so slight that parallel spins are shown by convention. The gap depends on the order: in r²SCAN+U+rVV10 and on the same k-points, another state, with opposed spins and no net moment, has a gap that is 0.23 eV wider. The list leaves out further states, from −0.1 up.", "The electrons with a U may settle in several states, and this is the lowest that a search found in this cell."]}}